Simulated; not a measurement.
{"series": "Ions by the loss of H from MH2Cl, in the gas", "what_changes": "the central atom, M", "about": "These values are gathered from the members' own records, and the series may have further members that aren't given here. A pair of members is compared in the methods that have both. The methods disagree on it if two put it in opposite orders, each by more than any stated margin, and it's otherwise too close to tell if one is within that margin. Signs are counted likewise. A percentage is null where the mean size is within the margin. Agreement between methods doesn't show that they're right.", "quantities": [{"quantity": "the threshold at 0 K of dissociative attachment, with the electron on what is lost, in eV", "methods_and_checks": ["A threshold is the least energy that an electron has to bring for the parts at rest, with no barrier or resonance calculated, and a negative one means that the step gives out energy. Single points in PySCF, in a triple-zeta basis with diffuse functions (quadruple zeta for CCSD(T)), on ωB97X-D3(BJ) structures, with a shared spin–orbit shift and, unless the value is vertical, zero-point energy. A member may never have been made. Each ion has the lowest form that any start reached. Other isomers weren't searched for, and may lie lower. Thresholds of attachment aren't checked against measurements."], "members": [{"member": "e⁻ + TiH2Cl → TiHCl + H⁻", "ωB97M-V": 1.73, "PBE0-D3(BJ)": 1.82, "r²SCAN-D4": 1.86, "B2GP-PLYP-D3(BJ)": 1.93, "CCSD(T)": 1.9}, {"member": "e⁻ + ZrH2Cl → ZrHCl + H⁻", "note": "ZrH2Cl keeps 1 imaginary mode, of up to 67i cm⁻¹, which pushing the atoms that way didn't remove.", "ωB97M-V": 2.38, "PBE0-D3(BJ)": 2.38, "r²SCAN-D4": 2.32, "B2GP-PLYP-D3(BJ)": 2.56, "CCSD(T)": 2.45}, {"member": "e⁻ + HfH2Cl → HfHCl + H⁻", "note": "In ωB97M-V, HfHCl is a mixture of spins (⟨S²⟩ is 0.26, against 0.00 for a pure singlet), and no energy is corrected for that.", "ωB97M-V": 2.33, "PBE0-D3(BJ)": 2.52, "r²SCAN-D4": 2.53, "B2GP-PLYP-D3(BJ)": 2.62, "CCSD(T)": 2.37}, {"member": "e⁻ + TaH2Cl → TaHCl + H⁻", "note": "The doublet of TaHCl lies too close to its quartet to be sure of its spin.", "ωB97M-V": 2.51, "PBE0-D3(BJ)": 2.54, "r²SCAN-D4": 2.52, "B2GP-PLYP-D3(BJ)": 2.68, "CCSD(T)": 2.5}, {"member": "e⁻ + MoH2Cl → MoHCl + H⁻", "ωB97M-V": 1.7, "PBE0-D3(BJ)": 1.78, "r²SCAN-D4": 1.8, "B2GP-PLYP-D3(BJ)": 1.89, "CCSD(T)": 1.73}, {"member": "e⁻ + WH2Cl → WHCl + H⁻", "ωB97M-V": 2.22, "PBE0-D3(BJ)": 2.28, "r²SCAN-D4": 2.27, "B2GP-PLYP-D3(BJ)": 2.41, "CCSD(T)": 2.21}, {"member": "e⁻ + RuH2Cl → RuHCl + H⁻", "note": "The methods disagree on the spin of RuHCl: the triplet is lower in ωB97M-V, by up to 0.05 eV. The relaxed RuHCl is taken as the quintet in every method. One start of RuH2Cl rearranged or fell apart, and ended 0.3 eV lower in the search's def2-SVP. The values are for the intact form.", "ωB97M-V": 1.8, "PBE0-D3(BJ)": 1.82, "r²SCAN-D4": 1.9, "B2GP-PLYP-D3(BJ)": 1.99, "CCSD(T)": 1.77}, {"member": "e⁻ + CoH2Cl → CoHCl + H⁻", "note": "The methods disagree on the spin of CoH2Cl: the quintet is lower in PBE0-D3(BJ), by up to 0.13 eV. The relaxed CoH2Cl is taken as the singlet in every method. ωB97M-V is 0.38 eV from CCSD(T) for this value, so the main value is unsure. Its own record has more doubts.", "ωB97M-V": -0.07, "PBE0-D3(BJ)": -0.13, "r²SCAN-D4": 0.48, "B2GP-PLYP-D3(BJ)": 0.36, "CCSD(T)": 0.31}, {"member": "e⁻ + RhH2Cl → RhHCl + H⁻", "note": "One start of RhH2Cl rearranged or fell apart, and ended 0.2 eV lower in the search's def2-SVP. The values are for the intact form.", "ωB97M-V": 1.88, "PBE0-D3(BJ)": 2.02, "r²SCAN-D4": 2.15, "B2GP-PLYP-D3(BJ)": 2.21, "CCSD(T)": 2.09}, {"member": "e⁻ + IrH2Cl → IrHCl + H⁻", "ωB97M-V": 2.27, "PBE0-D3(BJ)": 2.44, "r²SCAN-D4": 2.5, "B2GP-PLYP-D3(BJ)": 2.57, "CCSD(T)": 2.44}, {"member": "e⁻ + AlH2Cl → AlHCl + H⁻", "ωB97M-V": 2.84, "PBE0-D3(BJ)": 2.76, "r²SCAN-D4": 2.7, "B2GP-PLYP-D3(BJ)": 2.96, "CCSD(T)": 2.86}, {"member": "e⁻ + GaH2Cl → GaHCl + H⁻", "ωB97M-V": 2.54, "PBE0-D3(BJ)": 2.59, "r²SCAN-D4": 2.52, "B2GP-PLYP-D3(BJ)": 2.74, "CCSD(T)": 2.63}, {"member": "e⁻ + InH2Cl → InHCl + H⁻", "ωB97M-V": 2.2, "PBE0-D3(BJ)": 2.21, "r²SCAN-D4": 2.11, "B2GP-PLYP-D3(BJ)": 2.31, "CCSD(T)": 2.21}, {"member": "e⁻ + CH2Cl → CHCl + H⁻", "note": "The methods disagree on the spin of CHCl: the triplet is lower in PBE0-D3(BJ), by up to 0.04 eV. The relaxed CHCl is taken as the singlet in every method. In the reference determinant of CCSD(T), CHCl is a mixture of spins (⟨S²⟩ is 0.42, against 0.00 for a pure singlet), which makes CCSD(T) less sure.", "ωB97M-V": 3.53, "PBE0-D3(BJ)": 3.92, "r²SCAN-D4": 3.73, "B2GP-PLYP-D3(BJ)": 3.88, "CCSD(T)": 3.61}, {"member": "e⁻ + SiH2Cl → SiHCl + H⁻", "ωB97M-V": 1.61, "PBE0-D3(BJ)": 2.0, "r²SCAN-D4": 2.07, "B2GP-PLYP-D3(BJ)": 2.0, "CCSD(T)": 1.77}, {"member": "e⁻ + GeH2Cl → GeHCl + H⁻", "ωB97M-V": 1.08, "PBE0-D3(BJ)": 1.33, "r²SCAN-D4": 1.36, "B2GP-PLYP-D3(BJ)": 1.36, "CCSD(T)": 1.19}, {"member": "e⁻ + SnH2Cl → SnHCl + H⁻", "ωB97M-V": 0.83, "PBE0-D3(BJ)": 0.99, "r²SCAN-D4": 1.01, "B2GP-PLYP-D3(BJ)": 0.96, "CCSD(T)": 0.83}, {"member": "e⁻ + NH2Cl → NHCl + H⁻", "ωB97M-V": 3.12, "PBE0-D3(BJ)": 3.13, "r²SCAN-D4": 2.96, "B2GP-PLYP-D3(BJ)": 3.29, "CCSD(T)": 3.16}, {"member": "e⁻ + PH2Cl → PHCl + H⁻", "ωB97M-V": 2.51, "PBE0-D3(BJ)": 2.54, "r²SCAN-D4": 2.43, "B2GP-PLYP-D3(BJ)": 2.66, "CCSD(T)": 2.54}, {"member": "e⁻ + AsH2Cl → AsHCl + H⁻", "ωB97M-V": 2.15, "PBE0-D3(BJ)": 2.26, "r²SCAN-D4": 2.18, "B2GP-PLYP-D3(BJ)": 2.34, "CCSD(T)": 2.22}, {"member": "e⁻ + SbH2Cl → SbHCl + H⁻", "ωB97M-V": 1.91, "PBE0-D3(BJ)": 2.02, "r²SCAN-D4": 1.94, "B2GP-PLYP-D3(BJ)": 2.1, "CCSD(T)": 1.97}], "agreement": {"margin": 0.05, "all methods": {"on_each_member's_sign": {"agree": 20, "disagree": 1}, "on_each_pair's_order": {"agree": 179, "disagree": 10, "too_close_to_tell": 21}}, "PBE0-D3(BJ) against ωB97M-V": {"on_each_member's_sign": {"agree": 21, "disagree": 0}, "on_each_pair's_order": {"agree": 190, "disagree": 4, "too_close_to_tell": 16}, "mean_difference": 0.102, "mean_absolute_difference_as_percent_of_the_mean_size": 5.6, "mean_absolute_difference_in_changes_between_members_as_percent_of_their_mean_size": 16.0}, "r²SCAN-D4 against ωB97M-V": {"on_each_member's_sign": {"agree": 20, "disagree": 1}, "on_each_pair's_order": {"agree": 183, "disagree": 7, "too_close_to_tell": 20}, "mean_difference": 0.108, "mean_absolute_difference_as_percent_of_the_mean_size": 7.8, "mean_absolute_difference_in_changes_between_members_as_percent_of_their_mean_size": 24.6}, "B2GP-PLYP-D3(BJ) against ωB97M-V": {"on_each_member's_sign": {"agree": 20, "disagree": 1}, "on_each_pair's_order": {"agree": 195, "disagree": 2, "too_close_to_tell": 13}, "mean_difference": 0.226, "mean_absolute_difference_as_percent_of_the_mean_size": 11.0, "mean_absolute_difference_in_changes_between_members_as_percent_of_their_mean_size": 11.6}, "CCSD(T) against ωB97M-V": {"on_each_member's_sign": {"agree": 20, "disagree": 1}, "on_each_pair's_order": {"agree": 193, "disagree": 2, "too_close_to_tell": 15}, "mean_difference": 0.0805, "mean_absolute_difference_as_percent_of_the_mean_size": 4.1, "mean_absolute_difference_in_changes_between_members_as_percent_of_their_mean_size": 11.7}}}, {"quantity": "the threshold at 0 K of dissociative ionisation, in eV", "methods_and_checks": ["A threshold is the least energy that an electron has to bring for the parts at rest, with no barrier or resonance calculated, and a negative one means that the step gives out energy. Single points in PySCF, in a triple-zeta basis with diffuse functions (quadruple zeta for CCSD(T)), on ωB97X-D3(BJ) structures, with a shared spin–orbit shift and, unless the value is vertical, zero-point energy. A member may never have been made. Each ion has the lowest form that any start reached. Other isomers weren't searched for, and may lie lower. The check that follows covers only the members that are marked as within it. On 16 measured thresholds of dissociative ionisation (of halomethanes, three hydrides and three carbonyls), ωB97M-V is off by a mean of 0.25 eV (2.1%), which passes the limit of 3% that was set beforehand, as do its trends."], "members": [{"member": "e⁻ + TiH2Cl → TiHCl⁺ + H + 2 e⁻", "ωB97M-V": 10.31, "PBE0-D3(BJ)": 10.19, "r²SCAN-D4": 10.27, "B2GP-PLYP-D3(BJ)": 10.26, "CCSD(T)": 10.4}, {"member": "e⁻ + ZrH2Cl → ZrHCl⁺ + H + 2 e⁻", "note": "ZrH2Cl keeps 1 imaginary mode, of up to 67i cm⁻¹, which pushing the atoms that way didn't remove.", "ωB97M-V": 10.15, "PBE0-D3(BJ)": 10.05, "r²SCAN-D4": 10.1, "B2GP-PLYP-D3(BJ)": 10.09, "CCSD(T)": 10.19}, {"member": "e⁻ + HfH2Cl → HfHCl⁺ + H + 2 e⁻", "ωB97M-V": 10.37, "PBE0-D3(BJ)": 10.23, "r²SCAN-D4": 10.32, "B2GP-PLYP-D3(BJ)": 10.25, "CCSD(T)": 10.36}, {"member": "e⁻ + TaH2Cl → TaHCl⁺ + H + 2 e⁻", "ωB97M-V": 10.71, "PBE0-D3(BJ)": 10.6, "r²SCAN-D4": 10.65, "B2GP-PLYP-D3(BJ)": 10.59, "CCSD(T)": 10.7}, {"member": "e⁻ + MoH2Cl → MoHCl⁺ (rearranged) + H + 2 e⁻", "note": "MoHCl⁺ has 1 stretched or broken Mo–H bond (3.12 Å) and 1 new Cl–H contact at a bonding distance (1.29 Å). So this value isn't comparable with an intact ion's.", "ωB97M-V": 10.51, "PBE0-D3(BJ)": 10.47, "r²SCAN-D4": 10.81, "B2GP-PLYP-D3(BJ)": 10.48, "CCSD(T)": 10.54}, {"member": "e⁻ + WH2Cl → WHCl⁺ + H + 2 e⁻", "ωB97M-V": 11.16, "PBE0-D3(BJ)": 11.07, "r²SCAN-D4": 11.13, "B2GP-PLYP-D3(BJ)": 11.04, "CCSD(T)": 11.11}, {"member": "e⁻ + RuH2Cl → RuHCl⁺ + H + 2 e⁻", "note": "One start of RuH2Cl rearranged or fell apart, and ended 0.3 eV lower in the search's def2-SVP. The values are for the intact form.", "ωB97M-V": 11.04, "PBE0-D3(BJ)": 10.84, "r²SCAN-D4": 10.94, "B2GP-PLYP-D3(BJ)": 10.93, "CCSD(T)": 10.99}, {"member": "e⁻ + CoH2Cl → CoHCl⁺ (rearranged) + H + 2 e⁻", "note": "CoHCl⁺ has 1 stretched or broken Co–H bond (2.92 Å) and 1 new Cl–H contact at a bonding distance (1.29 Å). So this value isn't comparable with an intact ion's. The methods disagree on the spin of CoH2Cl: the quintet is lower in PBE0-D3(BJ), by up to 0.13 eV. The relaxed CoH2Cl is taken as the singlet in every method. ωB97M-V is 0.57 eV from CCSD(T) for this value, so the main value is unsure. Its own record has more doubts.", "ωB97M-V": 9.17, "PBE0-D3(BJ)": 9.05, "r²SCAN-D4": 9.95, "B2GP-PLYP-D3(BJ)": 9.18, "CCSD(T)": 9.73}, {"member": "e⁻ + RhH2Cl → RhHCl⁺ (rearranged) + H + 2 e⁻", "note": "RhHCl⁺ has 1 stretched or broken Rh–H bond (3.03 Å) and 1 new Cl–H contact at a bonding distance (1.29 Å). So this value isn't comparable with an intact ion's. ωB97M-V is 0.38 eV from CCSD(T) for this value, so the main value is unsure. One start of RhH2Cl rearranged or fell apart, and ended 0.2 eV lower in the search's def2-SVP. The values are for the intact form.", "ωB97M-V": 10.51, "PBE0-D3(BJ)": 10.62, "r²SCAN-D4": 11.16, "B2GP-PLYP-D3(BJ)": 10.68, "CCSD(T)": 10.89}, {"member": "e⁻ + IrH2Cl → IrHCl⁺ + H + 2 e⁻", "ωB97M-V": 12.09, "PBE0-D3(BJ)": 11.99, "r²SCAN-D4": 12.1, "B2GP-PLYP-D3(BJ)": 12.13, "CCSD(T)": 12.19}, {"member": "e⁻ + AlH2Cl → AlHCl⁺ + H + 2 e⁻", "ωB97M-V": 10.92, "PBE0-D3(BJ)": 10.89, "r²SCAN-D4": 10.96, "B2GP-PLYP-D3(BJ)": 10.88, "CCSD(T)": 10.99}, {"member": "e⁻ + GaH2Cl → GaHCl⁺ + H + 2 e⁻", "ωB97M-V": 10.81, "PBE0-D3(BJ)": 10.74, "r²SCAN-D4": 10.87, "B2GP-PLYP-D3(BJ)": 10.74, "CCSD(T)": 10.88}, {"member": "e⁻ + InH2Cl → InHCl⁺ + H + 2 e⁻", "ωB97M-V": 10.31, "PBE0-D3(BJ)": 10.2, "r²SCAN-D4": 10.3, "B2GP-PLYP-D3(BJ)": 10.2, "CCSD(T)": 10.32}, {"member": "e⁻ + CH2Cl → CHCl⁺ + H + 2 e⁻", "ωB97M-V": 13.44, "PBE0-D3(BJ)": 13.49, "r²SCAN-D4": 13.5, "B2GP-PLYP-D3(BJ)": 13.39, "CCSD(T)": 13.45}, {"member": "e⁻ + SiH2Cl → SiHCl⁺ + H + 2 e⁻", "ωB97M-V": 11.5, "PBE0-D3(BJ)": 11.58, "r²SCAN-D4": 11.64, "B2GP-PLYP-D3(BJ)": 11.52, "CCSD(T)": 11.66}, {"member": "e⁻ + GeH2Cl → GeHCl⁺ + H + 2 e⁻", "ωB97M-V": 11.21, "PBE0-D3(BJ)": 11.2, "r²SCAN-D4": 11.28, "B2GP-PLYP-D3(BJ)": 11.18, "CCSD(T)": 11.34}, {"member": "e⁻ + SnH2Cl → SnHCl⁺ (rearranged) + H + 2 e⁻", "note": "SnHCl⁺ has 1 stretched or broken Sn–H bond (3.25 Å) and 1 new Cl–H contact at a bonding distance (1.29 Å). So this value isn't comparable with an intact ion's.", "ωB97M-V": 10.08, "PBE0-D3(BJ)": 10.07, "r²SCAN-D4": 10.29, "B2GP-PLYP-D3(BJ)": 9.94, "CCSD(T)": 10.11}, {"member": "e⁻ + NH2Cl → NHCl⁺ + H + 2 e⁻", "note": "The singlet of NHCl⁺ lies too close to its triplet to be sure of its spin.", "ωB97M-V": 14.33, "PBE0-D3(BJ)": 14.11, "r²SCAN-D4": 13.99, "B2GP-PLYP-D3(BJ)": 14.22, "CCSD(T)": 14.39}, {"member": "e⁻ + PH2Cl → PHCl⁺ + H + 2 e⁻", "ωB97M-V": 12.24, "PBE0-D3(BJ)": 12.33, "r²SCAN-D4": 12.38, "B2GP-PLYP-D3(BJ)": 12.23, "CCSD(T)": 12.31}, {"member": "e⁻ + SbH2Cl → SbHCl⁺ + H + 2 e⁻", "ωB97M-V": 11.14, "PBE0-D3(BJ)": 11.11, "r²SCAN-D4": 11.19, "B2GP-PLYP-D3(BJ)": 11.04, "CCSD(T)": 11.12}], "agreement": {"margin": 0.05, "all methods": {"on_each_member's_sign": {"agree": 20, "disagree": 0}, "on_each_pair's_order": {"agree": 172, "disagree": 6, "too_close_to_tell": 12}}, "PBE0-D3(BJ) against ωB97M-V": {"on_each_member's_sign": {"agree": 20, "disagree": 0}, "on_each_pair's_order": {"agree": 181, "disagree": 0, "too_close_to_tell": 9}, "mean_difference": -0.0585, "mean_absolute_difference_as_percent_of_the_mean_size": 0.8, "mean_absolute_difference_in_changes_between_members_as_percent_of_their_mean_size": 8.3}, "r²SCAN-D4 against ωB97M-V": {"on_each_member's_sign": {"agree": 20, "disagree": 0}, "on_each_pair's_order": {"agree": 172, "disagree": 6, "too_close_to_tell": 12}, "mean_difference": 0.0915, "mean_absolute_difference_as_percent_of_the_mean_size": 1.4, "mean_absolute_difference_in_changes_between_members_as_percent_of_their_mean_size": 20.0}, "B2GP-PLYP-D3(BJ) against ωB97M-V": {"on_each_member's_sign": {"agree": 20, "disagree": 0}, "on_each_pair's_order": {"agree": 182, "disagree": 1, "too_close_to_tell": 7}, "mean_difference": -0.0515, "mean_absolute_difference_as_percent_of_the_mean_size": 0.7, "mean_absolute_difference_in_changes_between_members_as_percent_of_their_mean_size": 6.3}, "CCSD(T) against ωB97M-V": {"on_each_member's_sign": {"agree": 20, "disagree": 0}, "on_each_pair's_order": {"agree": 181, "disagree": 1, "too_close_to_tell": 8}, "mean_difference": 0.0835, "mean_absolute_difference_as_percent_of_the_mean_size": 0.9, "mean_absolute_difference_in_changes_between_members_as_percent_of_their_mean_size": 10.9}}}, {"quantity": "the threshold at 0 K of dissociative attachment, with the electron on what remains, in eV", "methods_and_checks": ["A threshold is the least energy that an electron has to bring for the parts at rest, with no barrier or resonance calculated, and a negative one means that the step gives out energy. Single points in PySCF, in a triple-zeta basis with diffuse functions (quadruple zeta for CCSD(T)), on ωB97X-D3(BJ) structures, with a shared spin–orbit shift and, unless the value is vertical, zero-point energy. A member may never have been made. Each ion has the lowest form that any start reached. Other isomers weren't searched for, and may lie lower. Thresholds of attachment aren't checked against measurements."], "members": [{"member": "e⁻ + TiH2Cl → TiHCl⁻ + H", "note": "The methods disagree on the spin of TiHCl⁻: the doublet is lower in ωB97M-V, by up to 0.10 eV. The relaxed TiHCl⁻ is taken as the quartet in every method.", "ωB97M-V": 1.58, "PBE0-D3(BJ)": 1.39, "r²SCAN-D4": 1.46, "B2GP-PLYP-D3(BJ)": 1.61}, {"member": "e⁻ + ZrH2Cl → ZrHCl⁻ + H", "note": "ZrH2Cl keeps 1 imaginary mode, of up to 67i cm⁻¹, which pushing the atoms that way didn't remove.", "ωB97M-V": 2.02, "PBE0-D3(BJ)": 2.05, "r²SCAN-D4": 2.05, "B2GP-PLYP-D3(BJ)": 2.02, "CCSD(T)": 1.95}, {"member": "e⁻ + HfH2Cl → HfHCl⁻ + H", "ωB97M-V": 2.15, "PBE0-D3(BJ)": 2.19, "r²SCAN-D4": 2.31, "B2GP-PLYP-D3(BJ)": 2.12, "CCSD(T)": 2.06}, {"member": "e⁻ + TaH2Cl → TaHCl⁻ + H", "note": "The methods disagree on the spin of TaHCl⁻: the quintet is lower in PBE0-D3(BJ) and r²SCAN-D4, by up to 0.13 eV. The relaxed TaHCl⁻ is taken as the triplet in every method.", "ωB97M-V": 1.8, "PBE0-D3(BJ)": 1.95, "r²SCAN-D4": 2.11, "B2GP-PLYP-D3(BJ)": 1.8}, {"member": "e⁻ + MoH2Cl → MoHCl⁻ + H", "ωB97M-V": 0.71, "PBE0-D3(BJ)": 0.59, "r²SCAN-D4": 0.73, "B2GP-PLYP-D3(BJ)": 0.66, "CCSD(T)": 0.58}, {"member": "e⁻ + WH2Cl → WHCl⁻ + H", "ωB97M-V": 1.62, "PBE0-D3(BJ)": 1.44, "r²SCAN-D4": 1.56, "B2GP-PLYP-D3(BJ)": 1.6, "CCSD(T)": 1.47}, {"member": "e⁻ + RuH2Cl → RuHCl⁻ + H", "note": "One start of RuH2Cl rearranged or fell apart, and ended 0.3 eV lower in the search's def2-SVP. The values are for the intact form.", "ωB97M-V": 0.21, "PBE0-D3(BJ)": 0.3, "r²SCAN-D4": 0.49, "B2GP-PLYP-D3(BJ)": 0.2, "CCSD(T)": 0.22}, {"member": "e⁻ + CoH2Cl → CoHCl⁻ + H", "note": "The methods disagree on the spin of CoH2Cl: the quintet is lower in PBE0-D3(BJ), by up to 0.13 eV. The relaxed CoH2Cl is taken as the singlet in every method. ωB97M-V is 0.42 eV from CCSD(T) for this value, so the main value is unsure. Its own record has more doubts.", "ωB97M-V": -1.4, "PBE0-D3(BJ)": -1.5, "r²SCAN-D4": -1.06, "B2GP-PLYP-D3(BJ)": -1.37, "CCSD(T)": -0.98}, {"member": "e⁻ + RhH2Cl → RhHCl⁻ + H", "note": "One start of RhH2Cl rearranged or fell apart, and ended 0.2 eV lower in the search's def2-SVP. The values are for the intact form.", "ωB97M-V": 0.43, "PBE0-D3(BJ)": 0.43, "r²SCAN-D4": 0.68, "B2GP-PLYP-D3(BJ)": 0.53, "CCSD(T)": 0.61}, {"member": "e⁻ + IrH2Cl → IrHCl⁻ + H", "note": "The spin–orbit shift, which is only rough for a transition metal's ions, is 0.38 eV for this value.", "ωB97M-V": 0.31, "PBE0-D3(BJ)": 0.42, "r²SCAN-D4": 0.5, "B2GP-PLYP-D3(BJ)": 0.38, "CCSD(T)": 0.44}, {"member": "e⁻ + AlH2Cl → AlHCl⁻ + H", "ωB97M-V": 1.96, "PBE0-D3(BJ)": 1.85, "r²SCAN-D4": 1.99, "B2GP-PLYP-D3(BJ)": 2.0, "CCSD(T)": 1.96}, {"member": "e⁻ + GaH2Cl → GaHCl⁻ + H", "ωB97M-V": 1.31, "PBE0-D3(BJ)": 1.29, "r²SCAN-D4": 1.36, "B2GP-PLYP-D3(BJ)": 1.35, "CCSD(T)": 1.37}, {"member": "e⁻ + InH2Cl → InHCl⁻ + H", "ωB97M-V": 0.77, "PBE0-D3(BJ)": 0.68, "r²SCAN-D4": 0.71, "B2GP-PLYP-D3(BJ)": 0.65, "CCSD(T)": 0.7}, {"member": "e⁻ + CH2Cl → CHCl⁻ + H", "ωB97M-V": 3.13, "PBE0-D3(BJ)": 3.15, "r²SCAN-D4": 3.12, "B2GP-PLYP-D3(BJ)": 3.14, "CCSD(T)": 3.1}, {"member": "e⁻ + SiH2Cl → SiHCl⁻ + H", "ωB97M-V": 1.32, "PBE0-D3(BJ)": 1.3, "r²SCAN-D4": 1.38, "B2GP-PLYP-D3(BJ)": 1.39, "CCSD(T)": 1.36}, {"member": "e⁻ + GeH2Cl → GeHCl⁻ + H", "ωB97M-V": 0.6, "PBE0-D3(BJ)": 0.57, "r²SCAN-D4": 0.61, "B2GP-PLYP-D3(BJ)": 0.61, "CCSD(T)": 0.63}, {"member": "e⁻ + SnH2Cl → SnHCl⁻ + H", "ωB97M-V": 0.19, "PBE0-D3(BJ)": 0.13, "r²SCAN-D4": 0.16, "B2GP-PLYP-D3(BJ)": 0.09, "CCSD(T)": 0.14}, {"member": "e⁻ + NH2Cl → NHCl⁻ + H", "ωB97M-V": 2.65, "PBE0-D3(BJ)": 2.65, "r²SCAN-D4": 2.59, "B2GP-PLYP-D3(BJ)": 2.6, "CCSD(T)": 2.62}, {"member": "e⁻ + PH2Cl → PHCl⁻ + H", "ωB97M-V": 1.81, "PBE0-D3(BJ)": 1.78, "r²SCAN-D4": 1.81, "B2GP-PLYP-D3(BJ)": 1.81, "CCSD(T)": 1.8}, {"member": "e⁻ + SbH2Cl → SbHCl⁻ + H", "ωB97M-V": 1.03, "PBE0-D3(BJ)": 1.02, "r²SCAN-D4": 1.08, "B2GP-PLYP-D3(BJ)": 1.03, "CCSD(T)": 1.04}]}]}